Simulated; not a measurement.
{"formula": "HfB2", "space_group": "P6/mmm", "property": "the elastic constants, and the bulk, shear and Young's moduli", "method": {"name": "small strains, starting from the crystal as relaxed in rev-vdW-DF2", "program": "VASP 6.6.1", "run_in": "rev-vdW-DF2", "as_run": ["VASP strained the relaxed crystal, in rev-vdW-DF2."], "in_general": "The cell is strained slightly along each independent direction, its atoms are relaxed, and the elastic constants are read from the stresses, in the ground state's own method and magnetic order. The moduli are Hill's means for a dense polycrystal at 0 K. They say how a perfect crystal gives at first, and nothing of when it yields or breaks. Our DFT code, VASP or ABINIT gives the forces and stresses, and our own scripts fit the constants to them. Outside our DFT code they also relax the atoms, and they correct VASP's stress for its cutoff."}, "notes": ["VASP strained the relaxed crystal, in rev-vdW-DF2."], "structure": {"cell": {"a": 3.136, "c": 3.483}, "sites": [["Hf", "1a", 0, 0, 0], ["B", "2d", "1/3", "2/3", 0.5]], "relaxed_in": "rev-vdW-DF2", "starting_structure": "a measured one from the Crystallography Open Database"}, "values": {"bulk_modulus_in_GPa": 258, "shear_modulus_in_GPa": 243, "Young's_modulus_in_GPa": 555}, "notes_on_the_results": {"notes": ["Elastic constants in GPa (atoms relaxed under strains of about 2%, x along a and y in the plane of a and b): C₁₁ = 601, C₁₂ = 70.5, C₁₃ = 133, C₃₃ = 455, C₄₄ = 264.", "A polycrystal, by Hill's mean: bulk modulus 258 GPa, shear modulus 243 GPa, Young's modulus 555 GPa, Poisson's ratio 0.14."]}, "run_times": {"this_calculation": ["The learned potential PET-OMat, finite-difference Hessian to precondition DFT's relaxation, 4 runs (3 atoms): 1 to 7 s each on 4 vCPUs, summing to 16 s.", "VASP, rev-vdW-DF2 relaxation in a fixed cell for the elastic constants, 4 runs (3 atoms, 11,109 k-points): from 21 s (1 step) to 3.8 min (2 steps) on 16 vCPUs, summing to 8.4 min.", "Together these used 2.3 vCPU-hours."]}}